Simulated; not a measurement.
{"formula": "Ca2Ir4ZnP3", "space_group": "P-4m2", "property": "optical response and colour of a metal", "method": {"name": "r²SCAN", "program": "dft", "known_error": "In our tests on 21 metals, its reflectance near 633 nm missed the measured one by 4 percentage points in the median, but by 19 to 28 in copper, TiN and AuAl₂, and in an earlier test by 38 in VN."}, "notes": ["The spectrum is that of independent particles, without local fields or spin–orbit coupling. The free electrons' damping isn't calculated, but taken as 0.1 eV. The transitions between bands are smeared by 0.1 eV, and their lifetimes, which would smooth peaks and dips, are left out.", "A reflectance is a flat surface's at normal incidence, and the colour is that of its mirror reflection in daylight. They and ε are means over polarisations. The film is free-standing and has that mean ε, and the sunlight is AM1.5G. The sphere is far smaller than the wavelength, and a value for a range is a mean over photon energy.", "The lowest plasmon is taken as the first energy at which ε₁ rises through zero with an ε₂ under 2, or under 5 if that zero is sharp. The strongest peak of energy loss can lie far higher. Over 8 eV ε₁ often grazes zero, so the plasmon can be many eV wide, and another zero could have counted. Its energy hasn't been tested against measurement."], "values": {"unscreened_plasma_energy_of_free_electrons_eV": 3.31, "least_unscreened_plasma_energy_over_polarisations_eV": 2.79, "polarisation_of_plasmon_and_onset": "across c", "lowest_plasmon_eV": 19.52, "interband_onset_eV": null, "reflectance_percent": {"450 nm": 48, "550 nm": 54, "633 nm": 54, "650 nm": 54}, "permittivity_at_633_nm": {"ε1": 3.6, "ε2": 20}, "interband_ε2": {"0.5 eV": 19, "0.75 eV": 31, "1 eV": 35, "1.25 eV": 34, "1.5 eV": 27, "2 eV": 21, "3 eV": 12, "5 eV": 7.9}, "colour_CIELAB": {"L*": 78, "a*": -2, "b*": 5, "C*": 5}, "sunlight_absorbed_by_an_opaque_piece_percent": 46, "daylight_through_a_10_nm_film_percent": 23, "width_of_hyperbolic_range_eV": 0.0, "absorption_of_a_small_sphere_in_water_um2_per_um3": {"400 to 700 nm": 16, "700 to 1350 nm": 4.5}, "mean_interband_ε2_from_800_to_2500_nm": 31}, "structure": {"cell": {"a": 4.071, "c": 9.814}, "sites": [["Ca", "2g", 0, 0.5, 0.2547], ["Ir", "1a", 0, 0, 0], ["Ir", "1b", 0.5, 0.5, 0], ["Ir", "2g", 0, 0.5, 0.6369], ["Zn", "1c", 0.5, 0.5, 0.5], ["P", "1d", 0, 0, 0.5], ["P", "2g", 0, 0.5, 0.8655]], "relaxed_in": "r²SCAN", "starting_structure": "a calculated one from the Alexandria database"}, "ground_state": {"method": "r²SCAN", "program": "dft", "energy_above_hull_meV_per_atom": 58, "magnetic_order": "none"}, "notes_on_the_results": {"notes": ["The free electrons' plasma energy is 3.31 eV (3.5 across c and 2.8 along c). The plasmon is given for light polarised across c, where the crystal conducts best. That polarisation's ε₁ first rises through zero at 0.61 eV, but with an ε₂ of 19 that is too damped to count as a plasmon. The lowest zero that is sharp, or has little loss, is the plasmon at 19.52 eV.", "Up to 8 eV, the mean ε₂ of the transitions between bands has a local peak of 35 at 1.0 eV. For light polarised across c, the ε₂ of the transitions between bands is already over 1 at 0.3 eV, the lowest energy that is looked at, so no onset is given. A clear window, in which it stays under 1 just above the plasmon, is looked for only where the plasmon lies under 5 eV.", "At 633 nm, by axis, ε is 8.8 + 21i across c and −6.9 + 19i along c. Depending on the polarisation, it reflects 50% across c and 61% along c, a contrast of 11 points.", "The absorption of a small sphere of it in water has no strong, clear peak between 0.5 and 5 eV, but rises to 52 μm² per μm³ by 5 eV. The sphere's plasmon needs ε₁ near −3.5 and a small ε₂.", "From 1.34 eV to 2.57 eV, ε₁ is negative for one polarisation and positive for another, and that is the widest of several such stretches. But to count as hyperbolic it has to be larger in size than ε₂ in both, and no such range is 0.05 eV wide. Within that stretch it comes nearest at 1.66 eV, where ε is 10 + 17i across c and −18 + 29i along c."]}, "run_times": {"this_property": ["r²SCAN single point with independent-particle optics (10 atoms, 384 k-points, 192-point k-mesh for the optics, 139 bands, k·p interpolation between the k-points): 1.8 min on 4 vCPUs (AMD EPYC)."]}}